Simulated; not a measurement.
{"formula": "ScAgZn", "space_group": "P6_3/mmc", "property": "orbital make-up of the electronic states", "method": {"name": "r²SCAN, with Löwdin's projections of the states", "program": "our DFT code", "known_error": "In our tests on 61 crystals, our DFT code and VASP agreed within 0.05 eV on a centre and 1 point on a share nine times in ten, but another choice of orbitals often changes a share by 10 to 60% of itself, and typically moves a centre by 0.1 eV, or by 0.3 for an early metal's d and 0.7 for a metal's p."}, "notes": ["Our DFT code projects the states on free atoms' orbitals, made orthogonal by Löwdin's method, and our own script averages over energy, so counts and shares are approximate.", "A shell's centre is the mean energy of the middle 80% of its filled states, over all its element's atoms, and its marks are the means around their 10% and 90% points. Its count includes its share of the bonds, so a formally empty shell has one too.", "In our tests against measurement (in arXiv:1505.05245 and arXiv:2007.11150), r²SCAN put the d states of Zn and Cd 1.6 to 3.2 eV too high.", "Energies are from the Fermi level, and states are counted down to −12 eV, or −17 for Sc 3d and Zn 3d. A shell may have gaps between its marks, so its centre is a mean and needn't be a level. Weight in a distant band can pull a mark far out, and the centre too.", "Densities of states are of both spins, and are converged to about 5%, except beside narrow peaks and in dips. Those at the Fermi level are averaged over about 0.1 eV, so beside a steep edge they take in its tail.", "The d shell of Sc is wide enough to take in part of the neighbours' states, so its weight in the filled states and at the Fermi level can be too high."], "caution": "Some of these results are doubtful; see the notes after them.", "structure": {"cell": {"a": 4.5, "c": 6.177}, "sites": [["Sc", "2a", 0, 0, 0], ["Ag", "2c", "1/3", "2/3", 0.25], ["Zn", "2d", "1/3", "2/3", 0.75]], "relaxed_in": "r²SCAN", "starting_structure": "a calculated one from the Alexandria database"}, "values": {"filled_shells": {"Sc 3d": {"electrons_per_atom": 2.0, "centre_eV": -1.69, "lower_mark_eV": -5.5, "upper_mark_eV": -0.2}, "Ag 4d": {"electrons_per_atom": 9.8, "centre_eV": -5.28, "lower_mark_eV": -6.3, "upper_mark_eV": -4.6}, "Zn 3d": {"electrons_per_atom": 10.0, "centre_eV": -7.33, "lower_mark_eV": -7.5, "upper_mark_eV": -6.8}}, "states_at_the_fermi_level_per_eV_per_atom": 0.52, "mean_states_per_eV_per_atom_in_ranges_from_the_fermi_level": {"−1.5 to 0 eV": 0.52, "−0.3 to 0 eV": 0.51, "0 to 0.3 eV": 0.62, "0 to 1.5 eV": 0.68}, "shares_at_the_fermi_level_percent": {"Sc 3d": 56, "Ag 4d": 3, "the rest": 41}, "states_at_the_fermi_level_per_eV_per_atom_of_its_element": {"Sc 3d": 0.87, "Ag 4d": 0.045, "Zn 3d": 0.007}}, "ground_state": {"method": "r²SCAN", "program": "our DFT code", "energy_above_hull_meV_per_atom": 63, "magnetic_order": "none"}, "notes_on_the_results": {"notes": ["Within 1.5 eV of the Fermi level the density of states, per eV and atom and averaged over about 0.1 eV, is highest (1.01) at +0.75 eV. It stays above half of that from −0.83 to +1.08 eV. Within 1.5 eV of the Fermi level it is lowest (0.33) at the lower end of that range.", "The rest of the states lies in shells that aren't named, such as most elements' outer s, or in no orbital, as between the atoms. At the Fermi level it is so large that the named shells are a poor description. Most metals' empty p shells aren't projected on, so their neighbours' counts and shares take in part of that weight."]}, "run_times": {"this_property": ["Our DFT code, r²SCAN single point with density of states (6 atoms, 486 k-points, 3,179-point k-mesh for the density of states): 25 s on 4 vCPUs (AMD EPYC)."]}}